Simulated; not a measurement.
{"formula": "Mn2Pd3Au4", "space_group": "C2/m", "property": "magnetic moments under pressure", "method": {"name": "r²SCAN, from cells of slightly less and more volume with the shape and atoms relaxed, at 0 K", "program": "dft", "known_error": "In our tests of r²SCAN on three strongly magnetic metals, the net moment's fall with pressure was within 12% of the measured one in two of them, but three times too small in YFe₂, and in 29 crystals whose d ln m/d ln V was 1 or more, another meta-GGA found no magnetic order in half, and typically differed by a factor of two in the rest."}, "notes": ["The values leave out spin–orbit coupling.", "The remaining notes are on the crystal's structure and ground state.", "r²SCAN can give a metal moments that are too large, or that the real one lacks, and can choose the wrong order."], "values": {"log_moment_slope_with_log_volume": 0.24, "hydrostatic_bulk_modulus_GPa": 151}, "structure": {"cell": {"a": 8.999, "b": 4.005, "c": 8.471, "beta": 108.89}, "sites": [["Mn", "4i", 0.3301, 0, 0.7707], ["Pd", "2a", 0, 0, 0], ["Pd", "4i", 0.3315, 0, 0.4434], ["Au", "4i", 0.0027, 0, 0.333], ["Au", "4i", 0.334, 0, 0.1093]], "relaxed_in": "r²SCAN", "starting_structure": "a calculated one from the Alexandria database"}, "ground_state": {"method": "r²SCAN", "program": "dft", "energy_above_hull_meV_per_atom": 29, "magnetic_order": "antiferromagnetic"}, "notes_on_the_results": {"notes": ["With 2% less and more volume (steps of 0.02 in ln V), and the shape and atoms relaxed, in the same magnetic order, the pressure changes by +3.18 and −2.85 GPa, which is a bulk modulus of 151 GPa. Each 1% of volume changes a by 0.36%, b by 0.33% and c by 0.32%, and the angles too.", "The integral of the spin density's size, which is 1.07 μB per atom, changes by −0.48% when squeezed and by +0.46% when stretched, so d ln m/d ln V is 0.24."]}, "run_times": {"this_property": ["r²SCAN relaxation in a fixed cell, 9 runs (18 atoms, 400 k-points, spin-polarised): from 35 s (1 step) to 2.4 min (3 steps) on 16 vCPUs, summing to 14 min."]}}